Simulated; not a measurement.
{"formula": "BaCa2SbP", "space_group": "P4mm", "property": "spin–orbit splittings at the band edges", "method": {"name": "r²SCAN with spin–orbit coupling", "program": "dft", "known_error": "In our tests on 11 semiconductors with no atom heavier than tellurium, r²SCAN's split-off energies were typically 5% under the measured ones (in Carrier and Wei, arXiv:cond-mat/0403409), while its gaps are usually too narrow, and its spin splittings have had only one test against measurement (Sakano et al., arXiv:1205.3005)."}, "notes": ["The bands, and so the gap, were made self-consistent with spin–orbit coupling, with no atom moved.", "The remaining notes are on the crystal's structure and ground state.", "The gap in r²SCAN+rVV10 is typically 20 to 30% too narrow, by our tests."], "structure": {"cell": {"a": 5.225, "c": 6.904}, "sites": [["Ba", "1a", 0, 0, 0], ["Ca", "2c", 0.5, 0, 0.4336], ["Sb", "1b", 0.5, 0.5, 0.1533], ["P", "1a", 0, 0, 0.5569]], "relaxed_in": "r²SCAN+rVV10", "starting_structure": "a calculated one from the Alexandria database"}, "values": {"r²SCAN_gap_without_the_coupling_eV": 1.9, "r²SCAN_gap_with_the_coupling_eV": 1.81, "valence_top_at": "Z", "conduction_bottom_at": "Γ", "valence_spin_splitting_meV": 0, "valence_spin_splitting_coefficient_α_eV_Å": "under 0.05", "conduction_spin_splitting_meV": 0, "conduction_spin_splitting_coefficient_α_eV_Å": "under 0.05"}, "ground_state": {"method": "r²SCAN+rVV10", "program": "dft", "energy_above_hull_meV_per_atom": 89, "magnetic_order": "none"}, "notes_on_the_results": {"notes": ["Without the coupling, neither edge is a threefold level that lies clear of the other bands, so no split-off energy is given.", "Spins at the valence edge: the band's two branches lie within 1 meV of each other. Near Z they have no splitting that is linear in k, or one with a coefficient under 0.05 eV Å.", "Spins at the conduction edge: the band's two branches lie within 1 meV of each other. Near Γ they have no splitting that is linear in k, or one with a coefficient under 0.05 eV Å. The fit gives about 0.014, which is too small to be resolved here."]}, "run_times": {"this_property": ["r²SCAN single point, 2 runs (5 atoms): 7 s (54 k-points) and 10 s (192 k-points) on 4 vCPUs (AMD EPYC).", "r²SCAN single point with band energies, 2 runs (5 atoms, 54 k-points): 8 s (bands at 7 k-points) and 12 s (bands at 40 k-points) on 4 vCPUs (AMD EPYC).", "r²SCAN+SOC single point with band energies (5 atoms, 54 k-points, with a search for the band edges over many further k-points): 17 s on 16 vCPUs (AMD EPYC).", "Together these used 7.0 vCPU-minutes."]}}